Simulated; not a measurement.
{"formula": "C3H4KN9O3", "space_group": "P-1", "property": "relaxed structure and formation energy", "method": {"name": "r²SCAN+rVV10", "program": "dft", "known_error": "On molecular and organic crystals with hydrogen in our tests, none with a Hubbard U, it put 14 formation energies 0.1 eV per atom below their measured enthalpies, and made volumes 5% too small, on average. Its competing phases and elements may have used any of our builds. Put on one zero, their energies agreed within 0.13 meV per atom in nine of ten, but about one magnetic run in fifty ended in another state."}, "notes": ["The hull is built from a list of measured and predicted phases of these elements, in the same method. Most of those were relaxed by a learned potential and then loosely by DFT, which in a few left the potential's cell as it was.", "The formation energy leaves out zero-point energy, which matters with so much hydrogen.", "An organic compound can lie far above the hull and still keep, since its bonds change only over high barriers.", "The groups are judged by their atoms' distances, and leave out bonds to metals.", "A label such as K1 counts that element's sites, in the structure's order.", "The formation energy is relative to bcc K, graphite, O₂ molecules, N₂ molecules and H₂ molecules.", "Our list of phases has no other structure of this formula, so none was compared.", "The gap in r²SCAN+rVV10 is typically 20 to 30% too narrow, by our tests."], "caution": "Some of these results are doubtful; see the notes after them.", "values": {"formation_energy_eV_per_atom": -0.148, "energy_above_hull_meV_per_atom": 457, "cohesive_energy_eV_per_atom": 4.4, "band_gap_eV": 2.59, "gap_is_direct": false, "least_direct_gap_eV": 2.6, "density_g_per_cm3": 1.93, "volume_Å3_per_atom": 10.91, "magnetic_order": "none", "covalent_groups_of_non_metals_per_formula_unit": {"C3H2N9O2": 1, "H2O": 1}, "dimensions_of_bonding": 3, "is_polar": false, "nearest_neighbours_Å": {"O–H": 0.98, "C–H": 1.09, "O–N": 1.22, "N–N": 1.31, "C–N": 1.32, "K–O": 2.74, "K–N": 2.75}, "neighbours": {"K1": "9 N at 2.75 to 3.46 Å and 3 O (1 at 2.80, 1 at 2.84 and 1 at 3.41 Å) [1 more N at 3.67 Å]", "K2": "5 O at 2.74 to 3.20 Å and 5 N at 2.82 to 3.55 Å [1 more O at 3.49 Å]", "C1 and C6": "2 N at 1.33 to 1.34 Å (111 to 112° apart) and 1 C at 1.48 to 1.49 Å", "C2 and C5": "2 H at 1.09 Å (109 to 110° apart), 1 N at 1.46 to 1.47 Å and 1 C at 1.48 to 1.49 Å (N–C–C 111 to 112°)", "C3 and C4": "3 N at 1.32 to 1.44 Å", "O1 and O3": "2 H at 0.98 to 0.99 Å (103 to 105° apart) and 2 K at 2.74 to 2.84 Å (K–O–K 89 to 95°)", "O2 and O5": "1 N at 1.22 Å and 1 K at 3.20 to 3.41 Å", "O4 and O6": "1 N at 1.22 Å and 1 K at 2.77 to 3.02 Å", "N1 and N13": "2 N at 1.31 to 1.33 Å and 1 C at 1.46 to 1.47 Å", "N2, N5, N12 and N17": "1 C at 1.33 to 1.34 Å, 1 N at 1.31 to 1.34 Å (C–N–N 104 to 105°) and 1 K at 3.05 to 3.37 Å", "N3, N10 and N15": "2 N at 1.31 to 1.34 Å (106 to 110° apart) and 1 K at 2.75 to 2.98 Å", "N4 and N9": "1 C at 1.32 to 1.34 Å and 1 N at 1.31 to 1.34 Å (C–N–N 100 to 105°)", "N6, N8 and N18": "2 N at 1.31 to 1.34 Å (106 to 110° apart)", "N7 and N16": "1 N at 1.31 to 1.34 Å, 1 C at 1.32 to 1.33 Å (N–N–C 101 to 105°) and 1 K at 2.82 to 2.86 Å", "N11 and N14": "2 O at 1.22 Å (126° apart) and 1 C at 1.43 to 1.44 Å", "H1, H4 and H7": "1 O at 0.98 Å, facing 1 N at 1.87 to 1.96 Å (O–H···N 162 to 166°)", "H2": "1 O at 0.99 Å, facing 1 N at 1.74 Å (O–H···N 166°)", "H3, H5, H6 and H8": "1 C at 1.09 Å"}, "shortest_distances_of_other_pairs_Å": {"K–C": 3.71, "K–K": 3.96}, "lowest_mixture_of_other_formulas": [{"formula": "N2", "space_group": "P4_2/mnm", "share_of_atoms": 0.338, "formation_energy_eV_per_atom": -0.047, "structure_is_from": "the Materials Project"}, {"formula": "NH4CH2O2N", "space_group": "Ibam", "share_of_atoms": 0.309, "formation_energy_eV_per_atom": -0.731, "structure_is_from": "the Materials Project"}, {"formula": "K2C3O3N3H", "space_group": "Cmcm", "share_of_atoms": 0.225, "formation_energy_eV_per_atom": -1.063}, {"formula": "KHCO3", "space_group": "P-1", "share_of_atoms": 0.075, "formation_energy_eV_per_atom": -1.664, "structure_is_from": "the Materials Project"}, {"formula": "C", "share_of_atoms": 0.053}], "energy_above_that_mixture_meV_per_atom": 457}, "measured": ["The calculation began from the structure of COD 7000663 (Dalton Transactions, 2009, doi:10.1039/b818531j).", "Measured: volume 11.72 Å³/atom (200 K, diffraction)."], "structure": {"cell": {"a": 7.405, "b": 7.205, "c": 17.716, "alpha": 85.75, "beta": 77.7, "gamma": 70.96}, "sites": [["K", "2i", 0.1589, 0.2187, 0.4961], ["K", "2i", 0.3198, 0.8866, 0.078], ["C", "2i", 0.0199, 0.3547, 0.7975], ["C", "2i", 0.1316, 0.1864, 0.7449], ["C", "2i", 0.2098, 0.0158, 0.2852], ["C", "2i", 0.3275, 0.6187, 0.8355], ["C", "2i", 0.3347, 0.5875, 0.6415], ["C", "2i", 0.4792, 0.4249, 0.5934], ["O", "2i", 0.0512, 0.5062, 0.3844], ["O", "2i", 0.1306, 0.8705, 0.9155], ["O", "2i", 0.2845, 0.1997, 0.9779], ["O", "2i", 0.3592, 0.6394, 0.9586], ["O", "2i", 0.4241, 0.1531, 0.312], ["O", "2i", 0.4792, 0.0279, 0.198], ["N", "2i", 0.0028, 0.1006, 0.7181], ["N", "2i", 0.0146, 0.3476, 0.8735], ["N", "2i", 0.0382, 0.034, 0.6465], ["N", "2i", 0.0856, 0.4688, 0.2245], ["N", "2i", 0.0986, 0.0418, 0.356], ["N", "2i", 0.098, 0.4724, 0.1016], ["N", "2i", 0.1502, 0.9281, 0.2369], ["N", "2i", 0.158, 0.3634, 0.1596], ["N", "2i", 0.2535, 0.6978, 0.7745], ["N", "2i", 0.2602, 0.7449, 0.4784], ["N", "2i", 0.2666, 0.717, 0.9088], ["N", "2i", 0.3387, 0.5794, 0.4373], ["N", "2i", 0.3558, 0.5637, 0.7225], ["N", "2i", 0.3836, 0.0702, 0.2633], ["N", "2i", 0.3914, 0.8347, 0.4724], ["N", "2i", 0.4425, 0.2686, 0.5731], ["N", "2i", 0.468, 0.4454, 0.822], ["N", "2i", 0.4849, 0.4109, 0.7489], ["H", "2i", 0.0864, 0.4684, 0.3299], ["H", "2i", 0.1691, 0.5237, 0.3962], ["H", "2i", 0.1868, 0.5935, 0.6394], ["H", "2i", 0.1971, 0.2223, 0.9415], ["H", "2i", 0.2252, 0.071, 0.7757], ["H", "2i", 0.2187, 0.2259, 0.6921], ["H", "2i", 0.2207, 0.3099, 0.0139], ["H", "2i", 0.3538, 0.7283, 0.6222]], "relaxed_in": "r²SCAN+rVV10", "before_relaxation": {"source": "a measured one from the Crystallography Open Database", "space_group": "P-1", "cell": {"a": 7.53, "b": 7.698, "c": 17.61, "alpha": 84.71, "beta": 78.41, "gamma": 69.76}, "sites": [["K", "2i", 0.1454, 0.2012, 0.4991], ["K", "2i", 0.3374, 0.8554, 0.0698], ["C", "2i", 0.0281, 0.3285, 0.7979], ["C", "2i", 0.1387, 0.1585, 0.7523], ["C", "2i", 0.201, 0.0279, 0.2732], ["C", "2i", 0.3353, 0.5993, 0.8307], ["C", "2i", 0.3368, 0.5629, 0.6367], ["C", "2i", 0.4755, 0.4018, 0.5918], ["O", "2i", 0.0657, 0.4985, 0.3974], ["O", "2i", 0.161, 0.8493, 0.907], ["O", "2i", 0.2725, 0.1967, 0.9916], ["O", "2i", 0.3659, 0.6127, 0.9555], ["O", "2i", 0.4152, 0.1574, 0.2957], ["O", "2i", 0.4662, 0.0311, 0.1841], ["N", "2i", 0.0087, 0.0791, 0.727], ["N", "2i", 0.0121, 0.3381, 0.874], ["N", "2i", 0.0404, 0.0143, 0.6565], ["N", "2i", 0.065, 0.5108, 0.2336], ["N", "2i", 0.0958, 0.0565, 0.3444], ["N", "2i", 0.0973, 0.484, 0.1099], ["N", "2i", 0.1423, 0.9443, 0.2261], ["N", "2i", 0.1437, 0.3949, 0.1736], ["N", "2i", 0.2669, 0.678, 0.768], ["N", "2i", 0.2683, 0.7758, 0.4732], ["N", "2i", 0.2818, 0.6952, 0.9034], ["N", "2i", 0.3415, 0.6159, 0.4348], ["N", "2i", 0.3599, 0.5436, 0.7187], ["N", "2i", 0.3736, 0.0766, 0.249], ["N", "2i", 0.4041, 0.8482, 0.4692], ["N", "2i", 0.4308, 0.2613, 0.5722], ["N", "2i", 0.4607, 0.4283, 0.8222], ["N", "2i", 0.4755, 0.3926, 0.7488], ["H", "2i", 0.08, 0.489, 0.3488], ["H", "2i", 0.162, 0.521, 0.4033], ["H", "2i", 0.207, 0.571, 0.637], ["H", "2i", 0.21, 0.224, 0.958], ["H", "2i", 0.2179, 0.063, 0.7848], ["H", "2i", 0.218, 0.184, 0.7049], ["H", "2i", 0.225, 0.281, 0.0178], ["H", "2i", 0.356, 0.677, 0.6179]]}}, "notes_on_the_results": {"notes": ["DFT reaches this structure both by itself and after a learned potential has taken the relaxation's first steps. No distortion of lower symmetry was looked for, except any that an order of spins or orbitals brings, so the crystal may be unstable against one.", "Its volume ends 7% smaller and its cell's b ends 6% shorter than in the measured structure from which it began.", "No moments survive from a start with parallel spins.", "The band gap is indirect, from a point near k = (0.35, 0.14, 0.48) to the zone-boundary point k = (0.5, 0.5, 0). The least direct gap lies at the zone-boundary point k = (0.5, 0, 0). Here k is in the reciprocal axes of the conventional cell."]}, "run_times": {"relaxation_and_ground_state": ["The learned potential PET-MAD, first guess at the structure, which DFT may not use (80 atoms): 74 s on 4 vCPUs (AMD EPYC).", "r²SCAN+rVV10 single point, 3 runs (80 atoms): from 19 s (12 k-points, spin-polarised) to 31 s (50 k-points) on 16 vCPUs (AMD EPYC), summing to 69 s.", "r²SCAN+rVV10 relaxation, 4 runs (80 atoms): from 14 s (12 k-points, 2 steps) to 59 s (12 k-points, 17 steps) on 16 vCPUs (AMD EPYC), summing to 2.9 min.", "r²SCAN+rVV10 single point with band energies, 2 runs (80 atoms, 12 k-points): 37 s (bands at 56 k-points) and 37 s (bands at 47 k-points) on 16 vCPUs (AMD EPYC).", "Together these used 90 vCPU-minutes."]}}